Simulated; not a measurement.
{"formula": "Sc2SnS4", "space_group": "Cmcm", "property": "spin–orbit splittings at the band edges", "method": {"name": "r²SCAN with spin–orbit coupling", "program": "dft", "known_error": "In our tests on 11 semiconductors with no atom heavier than tellurium, r²SCAN's split-off energies were typically 5% under the measured ones (in Carrier and Wei, arXiv:cond-mat/0403409), while its gaps are usually too narrow, and its spin splittings have had only one test against measurement (Sakano et al., arXiv:1205.3005)."}, "notes": ["The bands, and so the gap, were made self-consistent with spin–orbit coupling, with no atom moved.", "The crystal has an inversion, which with time reversal keeps every level twofold, so no band's spins are split.", "Coordinates of k are in the reciprocal axes of the conventional cell."], "structure": {"cell": {"a": 3.758, "b": 12.43, "c": 12.878}, "sites": [["Sc", "8f", 0, 0.361, 0.0625], ["Sn", "4c", 0, 0.0921, 0.25], ["S", "4a", 0, 0, 0], ["S", "4c", 0, 0.4396, 0.25], ["S", "8f", 0, 0.2665, 0.6121]], "relaxed_in": "r²SCAN", "starting_structure": "a calculated one from the Alexandria database"}, "values": {"r²SCAN_gap_without_the_coupling_eV": 0.74, "r²SCAN_gap_with_the_coupling_eV": 0.74, "valence_top_at": "Γ", "conduction_bottom_at": "zone-boundary point k = (0, 1, 0)", "valence_spin_splitting_meV": 0, "valence_spin_splitting_coefficient_α_eV_Å": 0, "conduction_spin_splitting_meV": 0, "conduction_spin_splitting_coefficient_α_eV_Å": 0}, "ground_state": {"method": "r²SCAN", "program": "dft", "energy_above_hull_meV_per_atom": 39, "magnetic_order": "none"}, "notes_on_the_results": {"notes": ["Without the coupling, neither edge is a threefold level that lies clear of the other bands, so no split-off energy is given.", "The remaining notes are on the crystal's structure and ground state.", "At its size, the gap in r²SCAN is typically 20 to 40% too narrow, by our tests, and can be under half the real one."]}, "run_times": {"this_property": ["r²SCAN+SOC single point with band energies (14 atoms, 80 k-points, with a search for the band edges over many further k-points): 17 s on 16 vCPUs (AMD EPYC)."]}}